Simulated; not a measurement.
{"formula": "BaGe2S5", "space_group": "Fd-3m", "property": "Raman spectrum", "method": {"name": "harmonic modes at Γ, from force constants by displacements in r²SCAN+rVV10, and Born charges and Raman tensors by perturbation theory in r²SCAN, with Placzek's formula for a powder's areas at 532 nm and 300 K, off resonance", "program": "The DFT code, with our own scripts for the modes, their symmetries and their areas", "known_error": "In our tests on 40 insulators, half of 110 measured Raman lines were met within 1.4%, and nine in ten within 7%; none of those crystals had an imaginary mode at Γ."}, "notes": ["Strongest means of largest area. Widths aren't calculated, and a narrow line may stand taller.", "Only a few kinds of bond are examined in naming a mode's motion, so it may also stretch others.", "The remaining notes are on the crystal's structure and ground state.", "The gap in r²SCAN+rVV10 is typically 20 to 30% too narrow, by our tests."], "caution": "Some of these results are doubtful; see the notes after them.", "values": {"lines_allowed_by_symmetry": 13, "strongest_line_cm-1": null, "strongest_line_percent_of_area": null, "strongest_line_efficiency_1e-9_per_cm_per_sr": null, "total_efficiency_1e-9_per_cm_per_sr": null, "lines": [{"frequency_cm-1": 57, "symmetry": "T2g", "area_percent_of_strongest": null, "kinetic_energy_and_motion": "Ge 51%, S 49%; shifts Ge₄S₁₀ groups"}, {"frequency_cm-1": 106, "symmetry": "Eg", "area_percent_of_strongest": null, "kinetic_energy_and_motion": "Ge 58%, S 42%; bends Ge₄S₁₀ groups"}, {"frequency_cm-1": 140, "symmetry": "T2g", "area_percent_of_strongest": null, "kinetic_energy_and_motion": "S 63%, Ge 37%; bends Ge₄S₁₀ groups"}, {"frequency_cm-1": 181, "symmetry": "Eg", "area_percent_of_strongest": null, "kinetic_energy_and_motion": "S 100%; bends Ge₄S₁₀ groups"}, {"frequency_cm-1": 181, "symmetry": "T2g", "area_percent_of_strongest": null, "kinetic_energy_and_motion": "S 72%, Ge 28%; bends Ge₄S₁₀ groups"}, {"frequency_cm-1": 194, "symmetry": "T2g", "area_percent_of_strongest": null, "kinetic_energy_and_motion": "S 86%; bends Ge₄S₁₀ groups"}, {"frequency_cm-1": 201, "symmetry": "A1g", "area_percent_of_strongest": null, "kinetic_energy_and_motion": "Ge 70%, S 30%; bends Ge₄S₁₀ groups"}, {"frequency_cm-1": 349, "symmetry": "A1g", "area_percent_of_strongest": null, "kinetic_energy_and_motion": "S 99%; stretches Ge–S symmetrically"}, {"frequency_cm-1": 355, "symmetry": "T2g", "area_percent_of_strongest": null, "kinetic_energy_and_motion": "S 91%; stretches Ge–S"}, {"frequency_cm-1": 382, "symmetry": "Eg", "area_percent_of_strongest": null, "kinetic_energy_and_motion": "S 58%, Ge 42%; stretches Ge–S"}, {"frequency_cm-1": 393, "symmetry": "T2g", "area_percent_of_strongest": null, "kinetic_energy_and_motion": "S 67%, Ge 33%; stretches Ge–S"}, {"frequency_cm-1": 443, "symmetry": "T2g", "area_percent_of_strongest": null, "kinetic_energy_and_motion": "S 71%, Ge 29%; stretches Ge–S"}, {"frequency_cm-1": 468, "symmetry": "A1g", "area_percent_of_strongest": null, "kinetic_energy_and_motion": "S 71%, Ge 29%; stretches Ge–S"}], "optical_modes_by_where_symmetry_allows_them": {"Raman": "3A1g + 3Eg + 7T2g", "infrared": "8T1u", "neither Raman nor infrared": "4A2u + 4Eu + 4T1g + 5T2u"}, "mean_electronic_permittivity": 4.73}, "structure": {"origin_choice": 2, "cell": {"a": 14.936}, "sites": [["Ba", "16c", 0, 0, 0], ["Ge", "32e", 0.2913, 0.2913, 0.2913], ["S", "32e", 0.2083, 0.2083, 0.2083], ["S", "48f", 0.4501, 0.125, 0.125]], "relaxed_in": "r²SCAN+rVV10", "starting_structure": "a measured one from the Crystallography Open Database"}, "ground_state": {"method": "r²SCAN+rVV10", "program": "dft", "energy_above_hull_meV_per_atom": 0, "magnetic_order": "none"}, "notes_on_the_results": {"notes": ["By the unsettled areas, the line of largest area, at 349 cm⁻¹ and of symmetry A1g, has an efficiency of 758 × 10⁻⁹ per cm and steradian, and 18% of the area of all the lines. Together, they have 4150 × 10⁻⁹ per cm and steradian.", "The line at 468 cm⁻¹ is 90% as strong as the strongest, so a small error could make them change places.", "No strongest line or area counts as a value, since the structure is unstable as calculated.", "In the vibration at 349 cm⁻¹, with the largest move of an atom taken as 0.1 Å, the first-order changes of length include +0.01 to +0.06 Å for Ge–S (2.15 to 2.23 Å long, and changing most at 2.23).", "For the three strongest lines by the unsettled areas, the sites with at least 15% of the kinetic energy are: S2 (99%) in the A1g line at 349 cm⁻¹; S1 (71%) and Ge (29%) in the A1g line at 468 cm⁻¹; S2 (45%), Ge (37%) and S1 (18%) in the T2g line at 140 cm⁻¹. An element's sites are numbered in the structure's order.", "With a least direct gap of only 2.62 eV in r²SCAN+rVV10, the Raman strengths are rough, and in our test a gap of 1.2 eV gave ZnO the wrong strongest line. They grow fast as a gap narrows, so any error in the gap shows in them, and a laser of 2.33 eV that is near the real gap, or above it, gives other strengths, by resonance.", "An imaginary frequency means that in r²SCAN+rVV10 the crystal would distort along that vibration. Moving the atoms along the vibration at 27i cm⁻¹ would lower the space group to I-42d, R32 or Ima2, or further, depending on how its components are combined.", "An imaginary mode, T2u at 27i cm⁻¹, isn't Raman-active, and so isn't among the lines.", "Its harmonic spectrum, by frozen waves, has a mode of 27i cm⁻¹ at Γ, so the crystal may distort at 0 K, and all of this is for the undistorted structure."]}, "run_times": {"this_property": ["r²SCAN+rVV10 finite-difference Γ-point phonons with their ground state (32 atoms, 3×3×3 k-mesh): 1.9 min on 16 vCPUs (AMD EPYC).", "r²SCAN DFPT permittivity and Born charges with their ground state (32 atoms, 3×3×3 k-mesh, further k-points of its own for the field's response): 44 s on 16 vCPUs (AMD EPYC).", "r²SCAN DFPT Raman tensors and χ⁽²⁾ with their ground state (32 atoms, 3×3×3 k-mesh, further k-points of its own for the field's response): 3.3 min on 16 vCPUs (AMD EPYC).", "Together these used 95 vCPU-minutes."]}}